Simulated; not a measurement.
{"formula": "Nb2Rh6B", "space_group": "Fm-3m", "property": "relaxed structure and formation energy", "method": {"name": "r²SCAN", "program": "dft", "known_error": "On alloys and other crystals with few anions or none in our tests, it missed measured formation enthalpies by 0.05 eV per atom and volumes by 1.5% on average. Its competing phases and elements may have used any of our builds. Put on one zero, their energies agreed within 0.13 meV per atom in nine of ten, but about one magnetic run in fifty ended in another state."}, "notes": ["A learned potential took the relaxation's first steps, and DFT finished it. No distortion of lower symmetry was looked for, except any that an order of spins or orbitals brings, so the crystal may be unstable against one.", "The hull is built from a list of measured and predicted phases of these elements, in the same method. Most of those were relaxed by a learned potential and then loosely by DFT, which in a few left the potential's cell as it was.", "In our tests the cohesive energies of 22 transition metals missed by 0.4 eV per atom on average, and a compound carries its elements' errors in proportion.", "The states at the Fermi level are averaged over about 0.1 eV.", "The formation energy is relative to bcc Nb, fcc Rh and α-rhombohedral B.", "Our list of phases has no other structure of this formula, so none was compared."], "values": {"formation_energy_eV_per_atom": -0.568, "energy_above_hull_meV_per_atom": 8, "cohesive_energy_eV_per_atom": 6.31, "band_gap_eV": 0.0, "states_at_fermi_level_per_eV_per_atom": 0.55, "unenhanced_sommerfeld_coefficient_mJ_per_K2_per_mol_of_atoms": 1.29, "density_g_per_cm3": 10.91, "volume_Å3_per_atom": 13.76, "magnetic_order": "none", "dimensions_of_bonding": 3, "is_polar": false, "nearest_neighbours_Å": {"Rh–B": 2.04, "Nb–Rh": 2.8}, "neighbours": {"Nb": "12 Rh at 2.80 Å [cuboctahedron]", "Rh": "1 B at 2.04 Å, 8 Rh (4 at 2.71 and 4 at 2.88 Å) and 4 Nb at 2.80 Å", "B": "6 Rh at 2.04 Å [BRh₆ octahedron]"}, "shortest_distances_of_other_pairs_Å": {"Nb–Nb": 3.96}, "lowest_mixture_of_other_formulas": [{"formula": "NbRh3", "space_group": "P6_3/mmc", "share_of_atoms": 0.741, "formation_energy_eV_per_atom": -0.582, "structure_is_from": "the Materials Project"}, {"formula": "NbRh2B2", "space_group": "Cc", "share_of_atoms": 0.185, "formation_energy_eV_per_atom": -0.61, "structure_is_from": "our own calculations"}, {"formula": "RhB", "space_group": "P6_3/mmc", "share_of_atoms": 0.074, "formation_energy_eV_per_atom": -0.435, "structure_is_from": "the Materials Project"}], "energy_above_that_mixture_meV_per_atom": 8}, "structure": {"cell": {"a": 7.913}, "sites": [["Nb", "8c", 0.25, 0.25, 0.25], ["Rh", "24e", 0.2575, 0, 0], ["B", "4a", 0, 0, 0]], "relaxed_in": "r²SCAN", "before_relaxation": {"source": "a calculated one from the Open Quantum Materials Database", "space_group": "Fm-3m", "cell": {"a": 7.98}, "sites": [["Nb", "8c", 0.25, 0.25, 0.25], ["Rh", "24e", 0.2576, 0, 0], ["B", "4a", 0, 0, 0]]}}, "notes_on_the_results": {"notes": ["The relaxed crystal is itself among the listed phases, one from OQMD.", "No lower state came from starting with parallel or opposed spins."]}, "run_times": {"relaxation_and_ground_state": ["The learned potential PET-MAD, first guess at the structure, which DFT may not use (9 atoms): 10 s on 4 vCPUs (Intel Xeon).", "r²SCAN single point, 10 runs (9 atoms): from 5 s (7×7×7 k-mesh, light settings) to 19 s (7×7×7 k-mesh, spin-polarised, light settings) on 4 vCPUs (AMD EPYC), summing to 90 s.", "r²SCAN single point, 3 runs (18 atoms, spin-polarised, light settings): from 13 s (216 k-points) to 17 s (256 k-points) on 16 vCPUs (AMD EPYC), summing to 45 s.", "r²SCAN relaxation (9 atoms, 7×7×7 k-mesh, 4 steps): 8 s on 4 vCPUs (AMD EPYC).", "r²SCAN single point with band energies (9 atoms, 7×7×7 k-mesh, bands at 72 k-points): 13 s on 4 vCPUs (AMD EPYC).", "Together these used 20 vCPU-minutes."]}}